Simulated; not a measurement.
{"formula": "Cu2ZnSnS4", "space_group": "I-42m", "property": "point defect", "of": {"defect": "Zn vacancy"}, "method": {"name": "r²SCAN supercell at one k-point, searched from several starting structures in PBEsol, corrected for its size, and set against HSE06's band edges", "program": "VASP 6.6.1, with our DFT code for the band edges and the permittivity, and pydefect 0.10.1 for the correction", "known_error": "This sort of defect wasn't checked systematically, but donors' levels deeper than 0.1 eV were 0.4 eV from measured ones on average, and anion vacancies' 0.6 eV; formation energies were 0.5 eV off for Schottky and Frenkel pairs, nearly all in halides, and a like calculation of neutral oxygen vacancies was 0.8 eV off."}, "notes": ["Charges from +2 to −2 were calculated, in a supercell of 48 atoms whose images lie 10.1 Å apart. There, at one mean-value k-point, away from Γ, VASP relaxed 17 defect structures with PBEsol, and then, with r²SCAN, the best at each charge that the defect held. A relaxation stops, often at its first step in the second functional, once it is predicted to gain under 4 meV more in the first or 8 meV in the second, and that gain is counted. One that runs out of steps may have up to 50 meV left. The size correction (after Kumagai and Oba) uses a static permittivity of 10.5 to 11.2 by axis, from our DFT code's perturbation theory with r²SCAN. That functional gives this crystal a direct gap of only 0.33 eV, so the permittivity is a rough one, from a coarse k-mesh that avoids the points of high symmetry.", "At a charge of 0 or above, the vacancy's holes can bond the anions around it in many ways. So further starting structures brought those anions together, or moved one towards the empty site. The most promising new structures, if any, were also relaxed in r²SCAN, and count where it finds them clearly lower. A still lower one isn't ruled out.", "The remaining notes are on the crystal's structure and ground state.", "r²SCAN puts Cu's and Ag's filled d levels too high, so such a compound's gap is typically 0.6 to 1.1 eV too narrow, and can close."], "caution": "Some of these results are doubtful; see the notes after them.", "values": {"host_band_gap_eV": 1.16, "stable_charges": [0, -1, -2], "further_charges_may_be_stable": true, "transition_levels": [{"charges": "0/-1", "above_valence_band_eV": null, "below_conduction_band_eV": null}, {"charges": "-1/-2", "above_valence_band_eV": 0.26, "below_conduction_band_eV": 0.9}], "formation_energy_with_fermi_level_at_valence_band_top_eV": {"0": null, "-1": 2.25, "-2": 2.51}, "formation_energy_with_fermi_level_in_mid_gap_eV": 1.35, "growth_for_these_energies": {"favours_the_defect": "most", "chemical_potentials_from_elements_at_0_K_eV": {"Zn": -1.46}, "in_equilibrium_with": ["the phases into which the crystal would decompose, in its place", "solid SnS from the Materials Project", "solid ZnS from the Materials Project", "solid Sn₂S₃ from the Materials Project"]}, "opposite_growth": {"chemical_potentials_from_elements_at_0_K_eV": {"Zn": -1.13}, "in_equilibrium_with": ["the phases into which the crystal would decompose, in its place", "elemental Cu", "solid SnS from the Materials Project", "solid ZnS from the Materials Project", "solid Cu₃SnS₄ from Alexandria"], "adds_to_formation_energy_eV": 0.33}, "unpaired_electrons": {"-1": 1, "-2": 0}}, "structure": {"cell": {"a": 5.404, "c": 10.855}, "sites": [["Cu", "4d", 0, 0.5, 0.25], ["Zn", "2a", 0, 0, 0], ["Sn", "2b", 0, 0, 0.5], ["S", "8i", 0.2424, 0.2424, 0.1328]], "relaxed_in": "r²SCAN", "starting_structure": "a calculated one from the Materials Project"}, "ground_state": {"method": "r²SCAN", "program": "our DFT code", "energy_above_hull_meV_per_atom": 5, "magnetic_order": "none"}, "notes_on_the_results": {"notes": ["Aligned by the mean electrostatic potential, HSE06's valence-band top lies 0.68 eV below r²SCAN's, and its conduction-band bottom 0.12 eV above r²SCAN's, whose gap is 0.35 eV with the supercell's settings. These values leave out spin–orbit coupling, which hardly changes the ground state's gap. Unless it is said below, a deep level stays put while those edges move, so its depth changes by that edge's shift.", "The level (0/−1) isn't given: a further hole may well be held like the one before it, but this method can't show how deeply. It isn't known whether the defect can turn positive. At a charge of −1 the hole has a wide orbital made of the band's own states, so that hole's energy is counted from the valence-band top, and moves with it from r²SCAN to HSE06.", "At a charge of −2, its 4 nearest S (at first 2.35 Å away) move about 0.05 Å inwards. At a charge of −1, with one unpaired electron, its 4 nearest S (at first 2.35 Å away) move about 0.05 Å inwards.", "At a charge of 0 it or the atoms near it can rearrange, but the best such structure that was found misses being stable by 0.13 eV where it comes nearest: its 4 nearest S (at first 2.35 Å away) move by up to 0.6 Å inwards, and two S have formed a bond of 2.14 Å.", "These energies put the crystal 5 meV per atom above its competing phases of other formulas, which is within the functional's error, so it is taken as level with them, which narrows the chemical potentials' range or fixes them.", "The following capture's numbers are only for information, and aren't settled, since a carrier has a wide orbital, which so small a cell confines. At a charge of −1 the defect can capture an electron from the conduction-band bottom, which frees 0.90 eV. The atoms then move, by 0.8 amu^½ Å in mass-weighted distance, and give 0.07 eV to phonons, so the emission peaks at 0.83 eV. Of that relaxation, 0.05 eV is the correction for the cell's size, mostly for the ions' polarisation beyond it. The motion and its forces are only those within the cell. They relax too little within the cell for the phonons' energy to be told from noise, but by a classical estimate the band is 0.14 eV wide at half its height at 300 K. As it came, that energy is 28 meV, for a Huang–Rhys factor of 2.6, which is only for information. The two states' parabolas cross 2.4 eV up, which is the classical barrier to capture without light. Any error in HSE06's gap passes into these energies.", "These further numbers aren't settled. By r²SCAN's own states, at 0, −1 and −2, (0/−1) lies 0.06 eV inside the valence band. A carrier in a wide orbital is counted from its band edge there, and moves with it from r²SCAN to HSE06. The energy of so spread a hole depends on the cell. At its one k-point, the perfect crystal's highest filled level lies 0.30 eV below the valence-band top.", "With the Fermi level at the conduction-band bottom, Cu on Zn's site and a distant vacancy of Cu together cost 0.6 eV less, so there this vacancy may turn into such a pair.", "These numbers aren't settled, and are only for information. With the Fermi level at the valence-band top, the formation energy came out at 2.18 eV or less at a charge of 0. A bound isn't a run's energy, but that of the next charge with a weakly bound carrier added.", "Another form of this crystal is 3 meV per atom lower, so this one may be unstable to a distortion that this supercell can't hold."]}, "run_times": {"this_property": ["Our DFT code, HSE06 single point with band energies (8 atoms, 5×5×5 k-mesh, bands at 1 k-point): 46 s on 16 vCPUs (AMD EPYC).", "Our DFT code, r²SCAN single point with band energies (8 atoms, 147 k-points, bands at 4 k-points): 7 s on 4 vCPUs (AMD EPYC).", "Our DFT code, r²SCAN DFPT permittivity and Born charges with their ground state (8 atoms, 75 k-points): 5.6 min on 4 vCPUs (AMD EPYC).", "Our DFT code, r²SCAN DFPT Γ-point phonons with their ground state (8 atoms, 75 k-points): 5.6 min on 16 vCPUs (AMD EPYC).", "pydefect, finite-size charge corrections, 18 runs: 2 to 3 s each on 4 vCPUs, summing to 37 s.", "Its runs, timed or not, include those on the perfect crystal, and any on an element, but not those behind its hull of competing phases."]}}